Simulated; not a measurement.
{"material": "amorphous SiO₂/largely crystalline HfO₂ with an oxide layer of 75% Mo and 25% In", "family": "dipole layers between amorphous silica and largely crystalline hafnia", "design": {"dopant": "Mo", "codopant": "In", "share": 25}, "added_cations_1e14_per_cm2": {"In": 1.81, "Mo": 5.44}, "method": "Learned potentials made this structure. NEP89 quenched the two films, and PET-MAD relaxed them, and then, with every mass set to 25 u, melted the middle of the stack at 5000 K, held it at 3200 K for 4.5 ps, cooled it to 1400 K in 9 ps and then to 100 K, and relaxed it. r²SCAN at 500 eV (PAW, Γ point, dipole correction) then relaxed it for up to 12 steps, towards 0.12 eV/Å. Atoms tagged 0 stayed where the potentials put them, and those tagged 2 moved as one body. The undoped stacks' and crystalline oxides' values were calculated beforehand in the DFT code, with the same PAW files. A threshold shift is the vacuum step of a blank, which is the same stack with a layer of HfO₂, less this stack's.", "check_against_measurements": "This method missed its check: for six elements, differences between mean shifts were 0.32 V off, where 0.25 was allowed and predicting no change gives 0.44. That supports a large change's direction, and not its size. The other quantities are unchecked. No measured shift was compared for In. No measured shift was compared for Mo.", "limits": "There is no silicon channel, gate metal or fixed charge, and the layer was put at the interface by hand. The potentials have no explicit long-range electrostatics. PET-MAD's energies favour large dipoles more than r²SCAN's do, so it probably exaggerates differences between layers. The slab's free faces can set its gap. The melt's height is fixed by an assumed volume for each oxide, which the added thickness mostly repeats.", "note": "This is one small glass. Its step scatters from glass to glass by 0.6 to 1.2 V, depending on the layer, so only the mean of many is a prediction. A state's shares are as the DFT code divides it among the atoms, and another division would give other shares.", "zero_of_the_shifts": "The blank only adds HfO₂ to HfO₂, which should shift nothing, yet its vacuum step lies 0.26 ± 0.05 V from that of the stack with no layer, for an unknown cause. So the zero of these shifts is unsure by about that much, and those from the blank were mostly more negative than the measured ones.", "threshold_shift_of_all_cells_V": {"mean": -0.289, "standard_error": 0.073, "cells": 125, "mean_from_the_stack_with_no_layer": -0.028}, "r2SCAN": {"vacuum_step_hafnia_less_silica_eV": -1.942, "slab_gap_eV": 2.32, "highest_filled_state_shares": {"O": 0.94, "Si": 0.0, "Hf": 0.03, "Mo": 0.01, "In": 0.02}, "lowest_empty_state_shares": {"O": 0.4, "Si": 0.0, "Hf": 0.03, "Mo": 0.57, "In": 0.0}, "threshold_shift_V": 0.084, "largest_force_left_eV_per_angstrom": 0.119, "dopants": {"In": {"effective_coordination_number": 5.01, "oxygen_bond_angstrom": 2.122, "share_of_its_oxygens_on_Si": 0.1, "share_of_its_oxygens_on_Hf": 0.5}, "Mo": {"effective_coordination_number": 4.12, "oxygen_bond_angstrom": 1.804, "share_of_its_oxygens_on_Si": 0.04, "share_of_its_oxygens_on_Hf": 0.48}}, "Si_O_Si_bridges": 47, "oxygens_on_one_Si": 2, "O_O_bonds": 0}, "structure_from_the_learned_potentials": {"cell_angstrom": [10.5, 10.5, 31.0], "elements": "O O Si O Si O O O O O Si Si O O O O O O O Si O O Si O O O O O Si O O O O Si O Si O Si O O Si O O O Si O O O Si O Si Si Si Si Si O O O O O O O O O Si Si Si Si O Si O Si Hf O O O Hf Hf O O O O O O Hf Hf O O O O O O O O O O O O O O O Hf Hf O O Hf Hf O O Hf Hf O O O Hf O O Hf Hf Hf O Hf O O O O O Hf O O Hf Hf O Hf O O O O Hf Hf O O Hf Hf O O O O O Mo In O Mo O Mo O O O In O O O Mo O Mo O Mo O O O O O O", "tags": "00010011011110000011101100110101000001010110010010111111110011111000000011221221212122212111122122222211211112222122112211212112221121111212111211111111111111111111111111111", "positions_angstrom": [[3.497, 2.172, 6.545], [4.709, 10.22, 8.872], [0.591, 2.062, 8.907], [7.465, 2.572, 9.604], [2.102, 1.363, 6.555], [1.678, 7.81, 5.447], [0.639, 2.043, 10.525], [3.559, 3.792, 12.609], [9.574, 1.588, 8.563], [8.496, 0.4, 10.746], [6.926, 4.021, 10.028], [9.477, 5.149, 11.616], [5.62, 3.852, 10.96], [1.025, 2.388, 5.89], [9.637, 4.157, 6.638], [4.038, 8.484, 6.099], [7.383, 0.137, 8.514], [5.687, 0.768, 6.705], [4.73, 7.348, 11.095], [4.006, 3.781, 11.031], [10.3, 5.883, 10.412], [10.448, 8.305, 9.18], [4.533, 1.109, 9.863], [8.056, 4.69, 10.958], [1.365, 6.654, 7.828], [8.922, 6.267, 8.259], [8.332, 7.639, 10.518], [2.315, 7.601, 10.076], [2.509, 8.99, 6.205], [1.161, 1.492, 18.454], [2.26, 10.498, 5.68], [5.53, 0.69, 11.034], [4.19, 7.248, 8.476], [8.236, 1.189, 9.382], [9.948, 6.637, 5.912], [6.011, 10.142, 7.846], [7.526, 5.428, 6.218], [3.724, 6.774, 9.981], [5.747, 3.474, 6.62], [7.781, 1.864, 17.943], [4.978, 2.168, 7.16], [9.162, 6.376, 12.663], [10.254, 3.857, 12.226], [4.911, 2.234, 8.803], [9.001, 5.64, 6.767], [8.833, 9.15, 12.662], [5.216, 6.1, 6.58], [1.629, 1.094, 8.104], [0.297, 2.307, 12.102], [0.963, 3.523, 8.267], [5.208, 7.764, 12.6], [9.491, 7.031, 9.561], [5.511, 0.384, 12.627], [3.163, 2.415, 13.394], [8.296, 7.684, 12.159], [3.508, 5.14, 10.229], [3.04, 5.186, 19.675], [1.665, 2.022, 12.916], [6.573, 4.87, 8.673], [2.074, 9.091, 7.758], [7.08, 0.607, 13.038], [3.487, 2.212, 10.627], [9.703, 1.282, 12.756], [4.36, 1.325, 13.273], [8.524, 0.23, 12.347], [6.244, 4.941, 7.066], [4.938, 7.596, 7.108], [1.471, 7.997, 8.753], [6.199, 8.6, 7.38], [1.042, 6.544, 6.229], [1.518, 5.007, 5.945], [0.704, 3.779, 6.665], [9.882, 8.953, 21.466], [5.317, 6.929, 17.594], [6.339, 6.539, 23.738], [9.839, 4.016, 23.548], [6.259, 3.755, 21.463], [8.089, 5.423, 24.03], [8.084, 9.302, 25.483], [8.113, 10.384, 21.863], [6.339, 4.014, 23.546], [8.12, 5.144, 21.921], [2.838, 6.538, 23.739], [8.081, 2.613, 21.774], [4.588, 5.424, 24.03], [1.087, 0.176, 24.015], [8.092, 6.864, 25.55], [6.687, 7.776, 19.757], [9.838, 1.295, 23.73], [9.476, 4.093, 16.763], [1.023, 6.165, 17.908], [9.553, 4.941, 19.769], [4.641, 5.034, 21.967], [4.586, 9.303, 25.487], [4.588, 6.863, 25.553], [6.367, 3.934, 17.642], [6.336, 9.266, 23.534], [4.587, 4.05, 25.499], [9.839, 6.541, 23.728], [4.586, 1.608, 25.544], [9.839, 9.269, 23.532], [6.339, 8.013, 25.12], [2.939, 4.13, 21.39], [4.642, 10.465, 21.787], [2.838, 9.264, 23.533], [4.82, 5.158, 18.347], [9.744, 3.776, 21.403], [5.995, 0.145, 16.931], [1.566, 3.563, 17.188], [1.087, 5.424, 24.028], [9.839, 8.011, 25.115], [1.089, 4.05, 25.5], [1.088, 1.607, 25.546], [1.225, 7.887, 21.607], [2.838, 8.012, 25.121], [2.837, 1.29, 23.728], [7.736, 8.523, 16.796], [4.663, 0.998, 19.913], [9.838, 2.757, 25.128], [6.338, 2.756, 25.126], [4.159, 2.648, 21.05], [8.018, 1.16, 20.277], [8.087, 4.049, 25.502], [1.047, 5.172, 21.685], [2.836, 4.014, 23.545], [6.588, 4.944, 19.903], [2.456, 8.024, 19.444], [4.586, 0.174, 24.014], [1.083, 6.862, 25.55], [6.338, 1.291, 23.732], [6.307, 8.92, 21.427], [8.289, 3.831, 18.322], [8.088, 1.607, 25.548], [2.951, 9.026, 21.366], [0.904, 10.461, 21.879], [2.576, 0.374, 20.175], [2.82, 0.301, 16.8], [1.087, 9.302, 25.486], [1.146, 6.523, 19.989], [8.088, 0.177, 24.015], [9.863, 7.523, 19.94], [8.061, 6.015, 18.07], [8.09, 6.461, 20.278], [2.838, 2.756, 25.124], [8.115, 7.857, 21.805], [3.103, 7.989, 16.472], [4.367, 6.955, 13.681], [0.925, 9.238, 17.673], [0.571, 1.413, 15.691], [8.066, 6.83, 16.456], [4.582, 6.433, 15.571], [4.182, 9.714, 18.763], [2.604, 9.044, 17.752], [6.796, 7.467, 12.676], [6.04, 1.924, 17.073], [3.902, 4.901, 16.695], [6.328, 2.248, 20.094], [4.467, 2.09, 18.093], [6.039, 8.874, 18.095], [9.52, 2.472, 19.74], [4.545, 7.943, 21.513], [9.703, 6.586, 15.87], [0.587, 5.039, 16.589], [1.315, 5.26, 15.087], [0.863, 1.108, 20.12], [5.037, 9.365, 12.855], [1.985, 1.87, 16.431], [5.934, 2.408, 15.469], [6.844, 6.191, 15.368], [9.87, 10.449, 19.93], [1.145, 2.638, 21.136], [2.98, 2.549, 15.033], [6.453, 10.301, 19.816]]}, "structure_after_r2SCAN": {"cell_angstrom": [10.5, 10.5, 31.0], "elements": "O O Si O Si O O O O O Si Si O O O O O O O Si O O Si O O O O O Si O O O O Si O Si O Si O O Si O O O Si O O O Si O Si Si Si Si Si O O O O O O O O O Si Si Si Si O Si O Si Hf O O O Hf Hf O O O O O O Hf Hf O O O O O O O O O O O O O O O Hf Hf O O Hf Hf O O Hf Hf O O O Hf O O Hf Hf Hf O Hf O O O O O Hf O O Hf Hf O Hf O O O O Hf Hf O O Hf Hf O O O O O Mo In O Mo O Mo O O O In O O O Mo O Mo O Mo O O O O O O", "tags": "00010011011110000011101100110101000001010110010010111111110011111000000011221221212122212111122122222211211112222122112211212112221121111212111211111111111111111111111111111", "positions_angstrom": [[3.497, 2.172, 6.545], [4.709, 10.22, 8.872], [0.591, 2.062, 8.907], [7.468, 2.571, 9.602], [2.102, 1.363, 6.555], [1.678, 7.81, 5.447], [0.652, 2.049, 10.528], [3.561, 3.845, 12.54], [9.574, 1.588, 8.563], [8.511, 0.407, 10.747], [6.933, 4.02, 10.02], [9.477, 5.15, 11.612], [5.621, 3.852, 10.939], [1.025, 2.388, 5.89], [9.637, 4.157, 6.638], [4.038, 8.484, 6.099], [7.383, 0.137, 8.514], [5.687, 0.768, 6.705], [4.716, 7.324, 11.1], [4.009, 3.782, 10.971], [10.302, 5.89, 10.416], [10.448, 8.305, 9.18], [4.546, 1.105, 9.856], [8.062, 4.686, 10.954], [1.365, 6.654, 7.828], [8.922, 6.267, 8.259], [8.335, 7.643, 10.505], [2.316, 7.6, 10.074], [2.509, 8.99, 6.205], [1.447, 1.923, 18.479], [2.26, 10.498, 5.68], [5.57, 0.732, 11.019], [4.19, 7.248, 8.476], [8.236, 1.189, 9.382], [9.948, 6.637, 5.912], [6.011, 10.142, 7.846], [7.526, 5.428, 6.218], [3.718, 6.768, 9.966], [5.747, 3.474, 6.62], [8.045, 2.212, 17.981], [4.978, 2.168, 7.16], [9.144, 6.378, 12.66], [10.27, 3.867, 12.227], [4.911, 2.234, 8.803], [9.001, 5.64, 6.767], [8.909, 9.154, 12.645], [5.216, 6.1, 6.58], [1.629, 1.094, 8.104], [0.324, 2.319, 12.104], [0.963, 3.523, 8.267], [5.216, 7.82, 12.565], [9.496, 7.03, 9.553], [5.538, 0.421, 12.606], [3.208, 2.482, 13.346], [8.32, 7.706, 12.138], [3.51, 5.13, 10.159], [3.279, 5.587, 19.679], [1.701, 2.049, 12.92], [6.573, 4.87, 8.673], [2.074, 9.091, 7.758], [7.11, 0.574, 13.038], [3.49, 2.195, 10.619], [9.734, 1.288, 12.762], [4.423, 1.398, 13.279], [8.564, 0.23, 12.342], [6.244, 4.941, 7.066], [4.938, 7.596, 7.108], [1.471, 7.997, 8.753], [6.199, 8.6, 7.38], [1.042, 6.544, 6.229], [1.518, 5.007, 5.945], [0.704, 3.779, 6.665], [10.118, 9.331, 21.452], [5.542, 7.277, 17.59], [6.593, 6.916, 23.724], [10.093, 4.393, 23.534], [6.539, 4.157, 21.458], [8.343, 5.801, 24.016], [8.339, 9.68, 25.47], [8.362, 10.764, 21.841], [6.593, 4.392, 23.532], [8.357, 5.526, 21.899], [3.093, 6.916, 23.726], [8.35, 2.998, 21.758], [4.842, 5.802, 24.016], [1.341, 0.553, 24.002], [8.346, 7.241, 25.536], [6.923, 8.149, 19.735], [10.092, 1.673, 23.716], [9.73, 4.458, 16.725], [1.274, 6.539, 17.895], [9.803, 5.326, 19.749], [4.903, 5.392, 21.952], [4.84, 9.681, 25.474], [4.843, 7.24, 25.539], [6.668, 4.281, 17.621], [6.59, 9.644, 23.52], [4.841, 4.427, 25.485], [10.093, 6.919, 23.714], [4.84, 1.985, 25.531], [10.093, 9.647, 23.518], [6.593, 8.391, 25.107], [3.186, 4.515, 21.38], [4.903, 10.846, 21.769], [3.093, 9.642, 23.52], [5.097, 5.501, 18.371], [10.003, 4.165, 21.389], [6.274, 0.496, 16.876], [1.759, 3.937, 17.089], [1.342, 5.801, 24.015], [10.093, 8.389, 25.101], [1.343, 4.427, 25.487], [1.342, 1.985, 25.533], [1.464, 8.265, 21.606], [3.093, 8.39, 25.107], [3.092, 1.668, 23.715], [7.985, 8.863, 16.764], [4.898, 1.365, 19.877], [10.093, 3.135, 25.114], [6.592, 3.134, 25.112], [4.307, 3.017, 20.948], [8.262, 1.55, 20.255], [8.341, 4.427, 25.488], [1.285, 5.552, 21.676], [3.091, 4.392, 23.531], [6.835, 5.319, 19.88], [2.697, 8.412, 19.451], [4.841, 0.552, 24.0], [1.338, 7.24, 25.536], [6.592, 1.668, 23.718], [6.546, 9.308, 21.412], [8.586, 4.185, 18.292], [8.342, 1.985, 25.535], [3.193, 9.405, 21.354], [1.164, 10.842, 21.862], [2.823, 0.73, 20.164], [3.014, 0.656, 16.827], [1.341, 9.68, 25.473], [1.398, 6.906, 19.982], [8.342, 0.555, 24.001], [10.109, 7.909, 19.928], [8.308, 6.385, 18.041], [8.336, 6.849, 20.255], [3.092, 3.134, 25.11], [8.358, 8.234, 21.788], [3.302, 8.336, 16.47], [4.432, 7.03, 13.703], [1.141, 9.568, 17.713], [0.681, 1.714, 15.782], [8.293, 7.175, 16.421], [4.726, 6.737, 15.623], [4.43, 10.066, 18.744], [2.828, 9.424, 17.738], [6.809, 7.576, 12.641], [6.32, 2.27, 17.042], [4.168, 5.158, 16.756], [6.544, 2.608, 20.157], [4.768, 2.437, 18.07], [6.277, 9.24, 18.066], [9.79, 2.852, 19.739], [4.792, 8.328, 21.508], [9.94, 6.907, 15.811], [0.814, 5.487, 16.537], [1.664, 5.737, 15.107], [1.117, 1.487, 20.132], [4.992, 9.42, 12.794], [2.122, 2.214, 16.442], [6.205, 2.768, 15.443], [7.045, 6.539, 15.378], [10.133, 10.841, 19.924], [1.375, 3.003, 21.164], [3.071, 2.766, 14.968], [6.706, 10.674, 19.778]]}, "run_times": ["melt and quench of 2 cells with the learned potential PET-MAD, 64 runs (173 atoms): 3,303 to 6,552 s each on 4 vCPUs (AMD EPYC).", "r²SCAN relaxation, 128 runs (173 atoms): 122 to 1,024 s each on 16 vCPUs (AMD EPYC, Intel Xeon).", "HSE06 single point, 3 runs (173 atoms): 577 to 1,211 s each on 16 vCPUs (AMD EPYC, Intel Xeon)."]}